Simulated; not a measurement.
{"formula": "Ru6Cu3Sb8", "space_group": "P-3m1", "property": "magnetic moments under pressure", "method": {"name": "r²SCAN, from cells of slightly less and more volume with the shape and atoms relaxed, at 0 K", "program": "dft", "known_error": "In our tests of r²SCAN on three strongly magnetic metals, the net moment's fall with pressure was within 12% of the measured one in two of them, but three times too small in YFe₂, and in 29 crystals whose d ln m/d ln V was 1 or more, another meta-GGA found no magnetic order in half, and typically differed by a factor of two in the rest."}, "notes": ["The values leave out spin–orbit coupling."], "caution": "The crystal's structure or ground state is in some doubt; see the notes after the results.", "structure": {"cell": {"a": 8.238, "c": 5.406}, "sites": [["Ru", "1a", 0, 0, 0], ["Ru", "2d", "1/3", "2/3", 0.1951], ["Ru", "3f", 0.5, 0, 0.5], ["Cu", "3e", 0.5, 0, 0], ["Sb", "2d", "1/3", "2/3", 0.7233], ["Sb", "6i", 0.154, 0.846, 0.2746]], "relaxed_in": "r²SCAN", "starting_structure": "a calculated one from the Open Quantum Materials Database"}, "values": {"log_moment_slope_with_log_volume": null, "hydrostatic_bulk_modulus_GPa": 141}, "ground_state": {"method": "r²SCAN", "program": "dft", "energy_above_hull_meV_per_atom": 31, "magnetic_order": "ferromagnetic", "kind_of_order_is_decided_in_this_method": false}, "notes_on_the_results": {"notes": ["With 2% less and more volume (steps of 0.02 in ln V), and the shape and atoms relaxed, in the same magnetic order, the pressure changes by +2.97 and −2.68 GPa, which is a bulk modulus of 141 GPa. Each 1% of volume changes a by 0.33% and c by 0.34%.", "The moments are too weak for a slope, at 0.034 μB per atom. From the squeezed cell to the stretched one, the integral of the spin density's size is 0.037, 0.034 and 0.032 μB per atom.", "The remaining notes are on the crystal's structure and ground state.", "The magnetic order is undecided, since the lowest states are too close to rank with confidence. DFT often gives a metal weak moments that the real one lacks, so this one's may not be real."]}, "run_times": {"this_property": ["r²SCAN relaxation in a fixed cell, 5 runs (17 atoms, 288 k-points, spin-polarised): from 59 s (2 steps) to 3.1 min (6 steps) on 16 vCPUs (Intel Xeon), summing to 9.2 min."]}}